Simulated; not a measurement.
{"formula": "Ti4SnC3", "space_group": "P6_3/mmc", "property": "band gap", "method": {"name": "HSE06, without phonons or spin–orbit coupling", "program": "dft", "known_error": "In our tests HSE06 closed several narrow gaps, of up to 0.3 eV, and an optical one of 0.75 eV. A zero can also be false where the real crystal has a lower symmetry."}, "values": {"band_gap_eV": 0.0, "band_gap_with_spin_orbit_eV": null}, "structure": {"cell": {"a": 3.122, "c": 23.654}, "sites": [["Ti", "4e", 0, 0, 0.1508], ["Ti", "4f", "1/3", "2/3", 0.0502], ["Sn", "2c", "1/3", "2/3", 0.25], ["C", "2a", 0, 0, 0], ["C", "4f", "1/3", "2/3", 0.6068]], "relaxed_in": "r²SCAN", "starting_structure": "a calculated one, made by putting other elements into a structure from the Materials Project or the Crystallography Open Database and relaxing it with the learned potential PET-OMat"}, "ground_state": {"method": "r²SCAN", "program": "dft", "energy_above_hull_meV_per_atom": 1, "band_gap_eV": 0.0, "band_gap_with_spin_orbit_eV": 0.0, "magnetic_order": "none"}, "notes_on_the_results": {"notes": ["HSE06 with spin–orbit coupling wasn't run, since so plain a metal would have no gap with it either."]}, "run_times": {"this_property": ["HSE06 single point with band energies (16 atoms, 162 k-points, bands at 6 k-points): 5.3 min on 16 vCPUs (Intel Xeon)."]}}